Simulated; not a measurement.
{"material": "V₃Pt on InAlAs₂(001)", "family": "metallic compounds on III–V and II–VI semiconductors", "design": {"semiconductor": "InAlAs2", "face": "(001)", "contact": "V3Pt"}, "name": "V₃Pt on InAlAs₂(001)", "semiconductor": "InAlAs2", "semiconductor_face": "(001)", "contact": "V3Pt", "contact_structure": "relaxed from COD 1538794", "contact_space_group": "Pm-3n", "spin": "none, so any magnetic order is left out", "terminating_element": null, "segregated_element": null, "method": "Periodic cells of alternating semiconductor and contact, each with two interfaces and its own orientation of the contact, which takes the strain. The learned potential PET-MAD chose each cell's endings and arrangement. Our DFT code then relaxed all but the semiconductor's middle in r²SCAN (PAW, 480 eV). A barrier joins r²SCAN's Fermi level to the bulk's HSE06 band edges through the electrostatic potential in that middle, with spin–orbit coupling in the valence edge. It and the interface energy are means of the cell's two interfaces. The interface energy is against the bulk semiconductor and the strained contact, whose strain energy is the learned potential's, at the chemical potentials given, which are in the middle of any range that is left free, and against the pure element for any added atoms. That with no reservoir has each cell at the potentials that favour it least, of those that the two crystals allow with the difference between the two mixed elements held as given. A relaxation has settled once its forces are under 0.12 eV/Å and the next step promises under 0.03 eV, or once they are under 0.35 eV/Å and two steps have gained under 0.03 eV.", "check_against_measurements": {"summary": "This method failed its comparison with measurements on such contacts. Against 47 published barriers of cleanly laid contacts on III–V crystals, nearly all pure metals and two on an antimony-covered face, it was 0.30 eV off (root mean square), and 0.19 eV too low on average. The difference between two contacts on one crystal was 0.22 eV off, which is worse than the 0.17 eV of predicting none, though the difference between two semiconductors under one metal did beat that. These compounds, the ordered alloys and interface energies are unchecked. So these values are this method's, and aren't known to be a real contact's.", "properties": {}}, "notes": ["arsenic's chemical potential is against its layers as r²SCAN relaxed them, which lie much further apart than in grey arsenic", "every interface is clean and at 0 K; the search lets the outer 3 to 4 Å of each crystal mix, which for a reactive metal can take up most or all of the contact, as that may be only 11 Å thick", "the search is short and can miss the lowest arrangement, and the barriers have no image lowering or band bending", "the k-mesh is shifted to leave out the zone's centre, so states at a band's very edge aren't sampled; a negative barrier means that the Fermi level lies in the band, and its size is rough", "VASP supplied the band edges' small steps from the k-mesh to the true extrema, and the spin–orbit shift", "the two mixed elements' chemical potentials differ as the energies of formation of InAs and AlAs do, or as nearly as the contact allows", "InAlAs₂ is an ordered crystal, which stands for the alloy with equal parts"], "caution": "Some of these results are doubtful; see the notes after them.", "electron_barrier_eV": 0.71, "hole_barrier_eV": 0.65, "hse06_band_gap_eV": 1.36, "interface_energy_J_per_m2": 1.1, "interface_energy_with_no_reservoir_J_per_m2": 1.41, "values_are": "means over the cells", "cells_without_a_result": 0, "barrier_standard_error_eV": 0.11, "barrier_standard_error_is": "from these cells' scatter", "chemical_potentials_against_the_elements_eV": {"In": -0.37, "Al": -0.85, "As": -0.37, "V": -0.32, "Pt": -0.97}, "cells": [{"contact_face": "(110)", "contact_strains_percent": [6.4, 0.3], "area_angstrom2": 103.6, "formula": "Al24As53In24Pt24V75", "electron_barrier_eV": 0.6, "hole_barrier_eV": 0.76, "interface_energy_J_per_m2": 0.99, "rough_electron_barriers_at_the_semiconductors_upper_and_lower_faces_from_the_field_in_its_middle_eV": [0.69, 0.5], "k_mesh": [4, 2, 1], "largest_force_eV_per_angstrom": 0.064, "relaxation_settled": true, "thickest_mixed_layer_angstrom": 0.2, "contact_atoms": 99, "contact_atoms_over_3.6_angstrom_from_the_semiconductors": 60, "structure_from_the_learned_potential": {"lattice_angstrom": [[8.311, 0.0, 0.0], [0.0, 12.467, 0.0], [-0.988, 4.347, 37.891]], "species": ["Pt", "Pt", "Pt", "Pt", "Pt", "Pt", "V", "V", "V", "V", "V", "V", "V", "V", "V", "V", "V", "V", "V", "V", "V", "V", "V", "V", "As", "As", "As", "As", "As", "As", "In", "In", "In", "In", "In", "In", "As", "As", "As", "As", "As", "As", "Al", "Al", "Al", "Al", "Al", "Al", "As", "As", "As", "As", "As", "As", "In", "In", "In", "In", "In", "In", "As", "As", "As", "As", "As", "As", "Al", "Al", "Al", "Al", "Al", "Al", "As", "As", "As", "As", "As", "As", "In", "In", "In", "In", "In", "In", "As", "As", "As", "As", "As", "As", "Al", "Al", "Al", "Al", "Al", "Al", "As", "As", "As", "As", "As", "As", "In", "In", "In", "In", "In", "In", "As", "As", "As", "As", "As", "As", "Al", "Al", "Al", "Al", "Al", "As", "As", "As", "Al", "V", "V", "V", "As", "As", "Pt", "Pt", "Pt", "Pt", "Pt", "Pt", "V", "V", "V", "V", "V", "V", "V", "V", "V", "V", "V", "V", "V", "V", "V", "V", "V", "V", "Pt", "Pt", "Pt", "Pt", "Pt", "Pt", "V", "V", "V", "V", "V", "V", "V", "V", "V", "V", "V", "V", "V", "V", "V", "V", "V", "V", "Pt", "Pt", "Pt", "Pt", "Pt", "Pt", "V", "V", "V", "V", "V", "V", "V", "V", "V", "V", "V", "V", "V", "V", "V", "V", "V", "V"], "cartesian_positions_angstrom": [[2.09, 10.399, -15.306], [6.27, 10.406, -15.304], [4.847, 6.235, -15.27], [3.52, 2.111, -15.263], [0.747, 6.252, -15.241], [7.62, 2.093, -15.236], [4.169, 11.966, -14.518], [4.19, 8.842, -14.519], [6.918, 7.794, -14.487], [1.445, 0.55, -14.48], [7.01, 4.708, -14.429], [1.354, 3.639, -14.428], [4.184, 4.174, -13.635], [0.025, 10.402, -13.647], [1.424, 8.331, -13.625], [6.936, 0.011, -13.62], [5.582, 2.069, -13.464], [2.784, 6.277, -13.469], [5.564, 6.817, -12.8], [2.754, 10.865, -12.798], [2.802, 1.534, -12.796], [5.603, 9.945, -12.796], [0.01, 2.605, -12.73], [0.05, 5.754, -12.725], [7.62, 8.365, -12.198], [0.741, 12.442, -12.197], [4.771, 12.36, -12.145], [3.59, 8.444, -12.148], [2.129, 4.051, -12.12], [6.24, 4.297, -12.117], [6.25, 1.889, -10.518], [2.082, 6.451, -10.517], [2.145, 10.489, -10.18], [6.178, 10.311, -10.169], [6.201, 6.463, -10.13], [2.119, 1.885, -10.133], [4.286, 2.077, -8.645], [4.037, 6.246, -8.641], [0.068, 6.261, -8.68], [8.256, 2.063, -8.678], [8.321, 10.395, -8.613], [4.16, 10.394, -8.451], [0.015, 0.005, -7.258], [8.312, 4.163, -7.311], [8.307, 8.318, -7.258], [4.203, 0.031, -7.21], [4.156, 4.161, -7.288], [4.117, 8.292, -7.208], [6.274, 0.007, -5.888], [6.24, 4.17, -5.94], [6.228, 8.293, -5.913], [2.093, 0.02, -5.913], [2.073, 4.143, -5.94], [2.045, 8.304, -5.886], [6.233, 10.389, -4.298], [6.233, 2.078, -4.298], [6.233, 6.233, -4.298], [2.078, 10.389, -4.298], [2.078, 2.078, -4.298], [2.078, 6.233, -4.298], [0.0, 10.389, -2.695], [0.0, 2.078, -2.695], [0.0, 6.233, -2.695], [4.156, 10.389, -2.695], [4.156, 2.078, -2.695], [4.156, 6.233, -2.695], [0.0, 0.0, -1.348], [8.311, 4.156, -1.348], [8.311, 8.311, -1.348], [4.156, 0.0, -1.348], [4.156, 4.156, -1.348], [4.156, 8.311, -1.348], [6.233, 0.0, 0.0], [6.233, 4.156, 0.0], [6.233, 8.311, 0.0], [2.078, 0.0, 0.0], [2.078, 4.156, 0.0], [2.078, 8.311, 0.0], [6.233, 10.389, 1.603], [6.233, 2.078, 1.603], [6.233, 6.233, 1.603], [2.078, 10.389, 1.603], [2.078, 2.078, 1.603], [2.078, 6.233, 1.603], [0.0, 10.389, 3.206], [0.0, 2.078, 3.206], [0.0, 6.233, 3.206], [4.156, 10.389, 3.206], [4.156, 2.078, 3.206], [4.156, 6.233, 3.206], [0.0, 0.0, 4.554], [8.311, 4.156, 4.554], [8.311, 8.311, 4.554], [4.156, 0.0, 4.554], [4.156, 4.156, 4.554], [4.156, 8.311, 4.554], [6.227, 0.107, 5.83], [6.269, 4.051, 5.937], [6.271, 8.283, 5.874], [2.031, -0.076, 5.946], [2.104, 4.169, 5.991], [2.029, 8.293, 5.908], [6.028, 10.479, 7.285], [6.613, 6.148, 7.44], [1.588, 10.283, 7.59], [2.127, 2.019, 7.531], [2.251, 6.296, 7.594], [6.138, 2.0, 7.652], [3.887, 10.501, 8.782], [4.564, 6.71, 8.854], [8.337, 1.904, 9.118], [4.098, 2.111, 9.332], [7.707, 10.394, 9.304], [0.232, 6.211, 9.37], [5.132, 8.857, 10.076], [3.438, 12.387, 10.233], [0.127, 3.994, 10.352], [0.073, 0.218, 10.934], [4.685, 6.102, 11.166], [5.957, 3.792, 11.292], [2.95, 8.042, 11.318], [1.637, 10.631, 11.422], [7.549, 7.032, 11.759], [7.318, 10.146, 11.8], [4.536, 1.742, 11.966], [1.78, 5.879, 12.053], [1.975, 3.077, 12.026], [4.948, 11.348, 12.015], [5.41, 8.22, 12.504], [2.318, 0.34, 12.572], [7.917, 4.49, 12.759], [3.941, 4.407, 12.768], [6.767, 0.32, 12.773], [0.991, 8.481, 12.786], [3.243, 9.992, 13.386], [0.378, 1.832, 13.544], [0.363, 11.108, 13.529], [3.167, 6.89, 13.561], [5.934, 2.713, 13.586], [5.97, 5.841, 13.661], [5.931, 10.519, 14.245], [3.198, 2.266, 14.319], [4.509, 0.198, 14.321], [0.456, 6.448, 14.382], [1.791, 4.376, 14.391], [7.308, 8.511, 14.358], [4.614, 4.879, 15.231], [7.38, 0.741, 15.244], [1.863, 9.062, 15.194], [7.342, 3.806, 15.267], [1.813, 12.176, 15.131], [4.579, 8.046, 15.149], [5.248, 2.258, 16.042], [8.034, 10.587, 15.991], [2.518, 6.458, 16.045], [1.137, 2.284, 16.034], [3.891, 10.603, 15.975], [6.671, 6.445, 16.048], [3.186, 3.862, 16.814], [5.956, 12.156, 16.781], [0.429, 8.031, 16.811], [3.187, 0.707, 16.801], [5.976, 9.033, 16.804], [0.443, 4.882, 16.84], [0.423, 0.191, 17.627], [3.202, 8.527, 17.634], [5.967, 4.358, 17.654], [1.804, 10.594, 17.655], [4.588, 6.456, 17.692], [7.35, 2.279, 17.699], [1.809, 2.786, 18.527], [4.573, 11.091, 18.491], [7.363, 6.961, 18.536], [4.565, 1.768, 18.526], [7.343, 10.082, 18.509], [1.811, 5.94, 18.536], [2.493, 0.19, 19.309], [5.276, 8.526, 19.326], [8.046, 4.373, 19.327], [6.652, 0.185, 19.306], [1.126, 8.527, 19.326], [3.893, 4.371, 19.324], [0.417, 1.776, 20.094], [3.19, 10.086, 20.114], [5.964, 5.943, 20.125], [0.428, 11.098, 20.123], [3.209, 6.958, 20.132], [5.973, 2.785, 20.108], [5.964, 10.585, 20.966], [0.424, 6.456, 20.971], [3.191, 2.281, 20.931], [7.351, 8.521, 21.004], [1.811, 4.37, 20.991], [4.576, 0.199, 20.977], [7.361, 0.705, 21.801], [1.815, 9.039, 21.832], [4.594, 4.883, 21.834], [1.796, 12.155, 21.829], [4.579, 8.004, 21.836], [7.334, 3.864, 21.814]]}, "structure_relaxed_in_r2scan": {"lattice_angstrom": [[8.311, 0.0, 0.0], [0.0, 12.467, 0.0], [-0.991, 4.351, 37.871]], "species": ["Pt", "Pt", "Pt", "Pt", "Pt", "Pt", "V", "V", "V", "V", "V", "V", "V", "V", "V", "V", "V", "V", "V", "V", "V", "V", "V", "V", "As", "As", "As", "As", "As", "As", "In", "In", "In", "In", "In", "In", "As", "As", "As", "As", "As", "As", "Al", "Al", "Al", "Al", "Al", "Al", "As", "As", "As", "As", "As", "As", "In", "In", "In", "In", "In", "In", "As", "As", "As", "As", "As", "As", "Al", "Al", "Al", "Al", "Al", "Al", "As", "As", "As", "As", "As", "As", "In", "In", "In", "In", "In", "In", "As", "As", "As", "As", "As", "As", "Al", "Al", "Al", "Al", "Al", "Al", "As", "As", "As", "As", "As", "As", "In", "In", "In", "In", "In", "In", "As", "As", "As", "As", "As", "As", "Al", "Al", "Al", "Al", "Al", "As", "As", "As", "Al", "V", "V", "V", "As", "As", "Pt", "Pt", "Pt", "Pt", "Pt", "Pt", "V", "V", "V", "V", "V", "V", "V", "V", "V", "V", "V", "V", "V", "V", "V", "V", "V", "V", "Pt", "Pt", "Pt", "Pt", "Pt", "Pt", "V", "V", "V", "V", "V", "V", "V", "V", "V", "V", "V", "V", "V", "V", "V", "V", "V", "V", "Pt", "Pt", "Pt", "Pt", "Pt", "Pt", "V", "V", "V", "V", "V", "V", "V", "V", "V", "V", "V", "V", "V", "V", "V", "V", "V", "V"], "cartesian_positions_angstrom": [[2.109, 10.396, -15.293], [6.248, 10.404, -15.294], [4.876, 6.251, -15.252], [3.494, 2.09, -15.251], [0.722, 6.241, -15.244], [7.644, 2.101, -15.234], [4.182, 11.954, -14.483], [4.178, 8.848, -14.484], [6.939, 7.82, -14.484], [1.427, 0.524, -14.474], [6.993, 4.705, -14.41], [1.372, 3.64, -14.412], [4.184, 4.17, -13.668], [0.024, 10.397, -13.665], [1.424, 8.326, -13.598], [6.938, 0.01, -13.599], [5.575, 2.044, -13.479], [2.79, 6.302, -13.49], [5.614, 6.803, -12.803], [2.751, 10.822, -12.799], [2.748, 1.539, -12.81], [5.604, 9.973, -12.802], [0.041, 2.513, -12.737], [0.026, 5.833, -12.746], [7.629, 8.396, -12.175], [0.728, 12.396, -12.171], [4.753, 12.402, -12.112], [3.608, 8.399, -12.111], [2.136, 4.089, -12.101], [6.234, 4.262, -12.099], [6.31, 1.926, -10.519], [2.006, 6.41, -10.508], [2.138, 10.469, -10.188], [6.183, 10.314, -10.184], [6.121, 6.384, -10.141], [2.178, 1.952, -10.151], [4.333, 2.082, -8.651], [3.972, 6.235, -8.637], [0.003, 6.256, -8.683], [8.302, 2.062, -8.685], [8.317, 10.39, -8.615], [4.159, 10.391, -8.467], [0.028, 0.007, -7.264], [8.308, 4.16, -7.309], [8.286, 8.307, -7.262], [4.211, 0.034, -7.22], [4.151, 4.154, -7.281], [4.102, 8.285, -7.214], [6.282, 0.005, -5.886], [6.237, 4.171, -5.926], [6.21, 8.296, -5.905], [2.104, 0.017, -5.906], [2.068, 4.14, -5.925], [2.031, 8.308, -5.883], [6.233, 10.389, -4.298], [6.233, 2.078, -4.298], [6.233, 6.233, -4.298], [2.078, 10.389, -4.298], [2.078, 2.078, -4.298], [2.078, 6.233, -4.298], [0.0, 10.389, -2.695], [0.0, 2.078, -2.695], [0.0, 6.233, -2.695], [4.156, 10.389, -2.695], [4.156, 2.078, -2.695], [4.156, 6.233, -2.695], [0.0, 0.0, -1.348], [8.311, 4.156, -1.348], [8.311, 8.311, -1.348], [4.156, 0.0, -1.348], [4.156, 4.156, -1.348], [4.156, 8.311, -1.348], [6.233, 0.0, 0.0], [6.233, 4.156, 0.0], [6.233, 8.311, 0.0], [2.078, 0.0, 0.0], [2.078, 4.156, 0.0], [2.078, 8.311, 0.0], [6.233, 10.389, 1.603], [6.233, 2.078, 1.603], [6.233, 6.233, 1.603], [2.078, 10.389, 1.603], [2.078, 2.078, 1.603], [2.078, 6.233, 1.603], [0.0, 10.389, 3.206], [0.0, 2.078, 3.206], [0.0, 6.233, 3.206], [4.156, 10.389, 3.206], [4.156, 2.078, 3.206], [4.156, 6.233, 3.206], [0.0, 0.0, 4.554], [8.311, 4.156, 4.554], [8.311, 8.311, 4.554], [4.156, 0.0, 4.554], [4.156, 4.156, 4.554], [4.156, 8.311, 4.554], [6.226, 0.114, 5.824], [6.269, 4.06, 5.941], [6.267, 8.253, 5.869], [2.034, -0.107, 5.94], [2.104, 4.153, 5.984], [2.033, 8.294, 5.905], [5.992, 10.465, 7.246], [6.623, 6.139, 7.481], [1.568, 10.259, 7.618], [2.136, 1.988, 7.521], [2.261, 6.287, 7.592], [6.136, 2.0, 7.652], [3.886, 10.502, 8.775], [4.556, 6.718, 8.877], [8.336, 1.866, 9.097], [4.104, 2.128, 9.309], [7.653, 10.323, 9.271], [0.268, 6.188, 9.392], [5.224, 8.882, 10.044], [3.486, 12.402, 10.223], [0.094, 3.951, 10.349], [0.093, 0.25, 10.972], [4.627, 6.096, 11.192], [5.944, 3.833, 11.259], [2.976, 8.11, 11.308], [1.642, 10.663, 11.403], [7.531, 7.075, 11.797], [7.334, 10.219, 11.794], [4.681, 1.738, 11.97], [1.769, 5.959, 12.063], [1.934, 3.037, 12.033], [4.979, 11.29, 12.002], [5.401, 8.227, 12.508], [2.346, 0.44, 12.546], [7.923, 4.509, 12.775], [3.89, 4.395, 12.808], [6.753, 0.395, 12.779], [0.989, 8.486, 12.831], [3.197, 10.057, 13.403], [0.343, 1.832, 13.58], [0.415, 11.139, 13.538], [3.174, 6.97, 13.572], [5.981, 2.794, 13.603], [5.962, 5.881, 13.702], [5.966, 10.591, 14.243], [3.202, 2.271, 14.351], [4.53, 0.228, 14.337], [0.447, 6.448, 14.356], [1.791, 4.386, 14.405], [7.309, 8.536, 14.348], [4.579, 4.876, 15.265], [7.338, 0.738, 15.272], [1.836, 9.078, 15.206], [7.366, 3.838, 15.288], [1.822, 12.195, 15.155], [4.605, 8.073, 15.161], [5.251, 2.288, 16.042], [8.042, 10.601, 15.994], [2.519, 6.491, 16.043], [1.112, 2.27, 16.037], [3.882, 10.598, 15.978], [6.651, 6.454, 16.06], [3.154, 3.868, 16.835], [5.94, 12.141, 16.804], [0.407, 8.023, 16.829], [3.19, 0.715, 16.785], [5.979, 9.058, 16.798], [0.45, 4.897, 16.833], [0.414, 0.199, 17.64], [3.205, 8.533, 17.645], [5.962, 4.367, 17.661], [1.81, 10.598, 17.662], [4.585, 6.459, 17.702], [7.343, 2.278, 17.704], [1.799, 2.787, 18.524], [4.571, 11.099, 18.493], [7.354, 6.96, 18.534], [4.561, 1.776, 18.517], [7.347, 10.089, 18.512], [1.814, 5.948, 18.538], [2.488, 0.191, 19.308], [5.273, 8.53, 19.323], [8.043, 4.372, 19.322], [6.644, 0.2, 19.305], [1.126, 8.54, 19.324], [3.889, 4.381, 19.325], [0.43, 1.778, 20.11], [3.198, 10.101, 20.124], [5.97, 5.958, 20.127], [0.41, 11.101, 20.118], [3.187, 6.957, 20.132], [5.952, 2.793, 20.119], [5.956, 10.59, 20.97], [0.425, 6.461, 20.968], [3.19, 2.286, 20.928], [7.353, 8.53, 21.003], [1.815, 4.359, 20.993], [4.568, 0.212, 20.976], [7.384, 0.701, 21.784], [1.814, 9.038, 21.842], [4.595, 4.909, 21.821], [1.79, 12.127, 21.813], [4.577, 8.002, 21.834], [7.304, 3.869, 21.789]]}}, {"contact_face": "(100)", "contact_strains_percent": [-2.9, -2.9], "area_angstrom2": 86.3, "formula": "Al18As40In20Pt23V58", "electron_barrier_eV": 0.82, "hole_barrier_eV": 0.54, "interface_energy_J_per_m2": 1.21, "rough_electron_barriers_at_the_semiconductors_upper_and_lower_faces_from_the_field_in_its_middle_eV": [0.73, 0.91], "depth_of_the_deepest_atom_whose_bonding_differs_from_the_bulks_angstrom": 4.2, "k_mesh": [4, 4, 1], "largest_force_eV_per_angstrom": 0.08, "relaxation_settled": true, "thickest_mixed_layer_angstrom": 2.4, "contact_atoms": 81, "contact_atoms_over_3.6_angstrom_from_the_semiconductors": 44, "structure_from_the_learned_potential": {"lattice_angstrom": [[4.156, 8.311, 0.0], [-8.311, 4.156, 0.0], [0.983, -3.257, 35.38]], "species": ["V", "V", "V", "V", "Pt", "Pt", "Pt", "Pt", "V", "V", "V", "V", "V", "V", "V", "V", "V", "V", "V", "As", "As", "As", "Pt", "Pt", "As", "As", "In", "In", "In", "In", "In", "As", "As", "As", "As", "As", "Al", "Al", "Al", "Al", "Al", "As", "As", "As", "As", "As", "In", "In", "In", "In", "In", "As", "As", "As", "As", "As", "Al", "Al", "Al", "Al", "Al", "As", "As", "As", "As", "As", "In", "In", "In", "In", "In", "As", "As", "As", "As", "As", "Al", "Al", "Al", "Al", "Al", "As", "As", "As", "As", "As", "In", "In", "In", "In", "In", "As", "As", "Pt", "As", "Al", "Al", "Al", "As", "V", "Pt", "V", "Pt", "V", "V", "V", "V", "V", "Pt", "Pt", "As", "V", "V", "V", "V", "V", "V", "V", "Pt", "Pt", "V", "V", "Pt", "V", "V", "Pt", "V", "V", "V", "V", "V", "V", "V", "V", "V", "V", "V", "V", "V", "Pt", "Pt", "Pt", "Pt", "V", "V", "V", "V", "V", "V", "V", "V", "V", "V", "V", "V", "Pt", "Pt", "Pt", "Pt"], "cartesian_positions_angstrom": [[-4.159, 8.318, -15.462], [-6.238, 4.162, -15.407], [-2.082, 2.084, -15.363], [-0.004, 6.242, -15.379], [2.076, 5.323, -14.35], [-2.083, 7.167, -14.35], [0.07, 1.137, -14.258], [-4.228, 3.043, -14.283], [-0.032, 8.836, -14.233], [0.025, 3.649, -14.226], [-2.201, 9.859, -14.204], [-4.132, 10.902, -14.224], [-4.185, 5.737, -14.216], [-6.11, 6.782, -14.199], [2.059, 7.887, -14.113], [-2.065, 4.605, -14.101], [-6.236, 4.165, -12.896], [-2.082, 2.093, -12.891], [0.002, 6.244, -12.914], [-4.158, 8.316, -12.873], [3.788, 8.267, -12.14], [-3.796, 4.196, -12.147], [-1.714, 8.436, -12.027], [1.716, 4.057, -12.022], [0.733, 8.433, -11.847], [-0.732, 4.061, -11.842], [-6.274, 6.024, -10.498], [-2.036, 10.61, -10.493], [2.028, 5.814, -10.086], [-2.014, 6.662, -10.099], [-2.075, 2.092, -10.067], [-4.082, 10.41, -8.696], [-4.222, 6.222, -8.705], [0.094, 2.036, -8.591], [-0.088, 10.442, -8.592], [0.002, 6.239, -8.457], [-4.153, 4.196, -7.272], [-4.152, 8.314, -7.33], [0.002, -0.028, -7.268], [-0.002, 4.113, -7.211], [0.007, 8.365, -7.212], [-6.23, 4.156, -5.908], [-6.204, 8.309, -5.912], [2.096, 8.317, -5.893], [-2.092, 4.152, -5.894], [-2.101, 8.314, -5.912], [-2.078, 10.389, -4.298], [-6.233, 6.233, -4.298], [2.078, 6.233, -4.298], [-2.078, 2.078, -4.298], [-2.078, 6.233, -4.298], [-4.156, 2.078, -2.695], [-4.156, 6.233, -2.695], [-4.156, 10.389, -2.695], [0.0, 2.078, -2.695], [0.0, 6.233, -2.695], [-4.156, 4.156, -1.348], [-4.156, 8.311, -1.348], [0.0, 0.0, -1.348], [0.0, 4.156, -1.348], [0.0, 8.311, -1.348], [-6.233, 4.156, 0.0], [-6.233, 8.311, 0.0], [2.078, 8.311, 0.0], [-2.078, 4.156, 0.0], [-2.078, 8.311, 0.0], [-2.078, 10.389, 1.603], [-6.233, 6.233, 1.603], [2.078, 6.233, 1.603], [-2.078, 2.078, 1.603], [-2.078, 6.233, 1.603], [-4.156, 2.078, 3.206], [-4.156, 6.233, 3.206], [-4.156, 10.389, 3.206], [0.0, 2.078, 3.206], [0.0, 6.233, 3.206], [-4.156, 4.156, 4.554], [-4.156, 8.311, 4.554], [0.0, 0.0, 4.554], [0.0, 4.156, 4.554], [0.0, 8.311, 4.554], [-6.259, 4.252, 5.932], [-6.279, 8.31, 5.871], [2.088, 8.332, 5.938], [-2.045, 4.056, 5.949], [-2.052, 8.269, 5.876], [2.491, 6.19, 7.437], [-2.315, 10.422, 7.369], [-6.864, 6.329, 7.54], [-2.064, 6.179, 7.525], [-1.63, 2.0, 7.714], [-4.134, 2.862, 8.961], [-4.504, 6.961, 8.968], [-3.906, 9.35, 9.158], [0.166, 6.977, 9.204], [-1.304, 9.145, 9.974], [-3.109, 5.058, 10.037], [3.06, 7.034, 10.102], [0.823, 3.382, 10.147], [-3.182, 2.445, 11.281], [1.105, 8.215, 11.266], [-5.391, 8.705, 11.381], [-5.219, 6.065, 11.297], [-3.215, 7.702, 11.332], [-5.092, 3.387, 11.342], [0.959, 5.585, 11.385], [-1.01, 1.559, 11.41], [-1.155, 6.734, 11.41], [-1.214, 4.124, 11.425], [-3.133, 10.257, 11.57], [-7.271, 4.498, 11.677], [0.98, 2.943, 12.618], [-1.003, 9.168, 12.609], [-3.234, 5.087, 12.64], [3.034, 7.163, 12.696], [0.465, 7.177, 13.772], [1.507, 9.215, 13.77], [-4.764, 7.131, 13.784], [2.012, 5.065, 13.841], [-4.2, 2.979, 13.818], [-1.593, 3.0, 13.811], [-5.765, 5.095, 13.812], [-2.16, 7.146, 13.836], [-0.575, 5.057, 13.837], [-3.69, 9.228, 13.892], [-0.067, 0.906, 13.962], [-2.652, 11.274, 13.935], [-3.179, 5.063, 15.045], [0.992, 3.001, 15.065], [-1.094, 9.215, 15.046], [3.042, 7.118, 15.066], [-1.114, 6.631, 16.245], [-5.274, 8.71, 16.284], [-3.185, 2.46, 16.259], [-7.338, 4.553, 16.342], [-3.164, 7.658, 16.274], [0.993, 5.574, 16.288], [-5.225, 3.493, 16.259], [-1.082, 1.41, 16.287], [-1.094, 4.02, 16.257], [-5.254, 6.108, 16.247], [0.98, 8.183, 16.256], [-3.179, 10.254, 16.317], [-3.176, 5.061, 17.457], [0.98, 2.984, 17.524], [-1.095, 9.216, 17.504], [3.051, 7.142, 17.525], [0.457, 7.144, 18.676], [-3.69, 9.256, 18.767], [-1.62, 2.979, 18.657], [-5.746, 5.09, 18.688], [-0.604, 5.043, 18.685], [-4.734, 7.153, 18.661], [1.489, 9.183, 18.735], [-2.65, 11.302, 18.706], [-2.14, 7.146, 18.7], [2.019, 5.064, 18.75], [-4.211, 2.979, 18.703], [-0.066, 0.909, 18.766]]}, "structure_relaxed_in_r2scan": {"lattice_angstrom": [[4.156, 8.311, 0.0], [-8.311, 4.156, 0.0], [0.988, -3.348, 35.354]], "species": ["V", "V", "V", "V", "Pt", "Pt", "Pt", "Pt", "V", "V", "V", "V", "V", "V", "V", "V", "V", "V", "V", "As", "As", "As", "Pt", "Pt", "As", "As", "In", "In", "In", "In", "In", "As", "As", "As", "As", "As", "Al", "Al", "Al", "Al", "Al", "As", "As", "As", "As", "As", "In", "In", "In", "In", "In", "As", "As", "As", "As", "As", "Al", "Al", "Al", "Al", "Al", "As", "As", "As", "As", "As", "In", "In", "In", "In", "In", "As", "As", "As", "As", "As", "Al", "Al", "Al", "Al", "Al", "As", "As", "As", "As", "As", "In", "In", "In", "In", "In", "As", "As", "Pt", "As", "Al", "Al", "Al", "As", "V", "Pt", "V", "Pt", "V", "V", "V", "V", "V", "Pt", "Pt", "As", "V", "V", "V", "V", "V", "V", "V", "Pt", "Pt", "V", "V", "Pt", "V", "V", "Pt", "V", "V", "V", "V", "V", "V", "V", "V", "V", "V", "V", "V", "V", "Pt", "Pt", "Pt", "Pt", "V", "V", "V", "V", "V", "V", "V", "V", "V", "V", "V", "V", "Pt", "Pt", "Pt", "Pt"], "cartesian_positions_angstrom": [[-4.169, 8.306, -15.45], [-6.248, 4.15, -15.393], [-2.091, 2.073, -15.351], [-0.014, 6.229, -15.336], [2.053, 5.29, -14.359], [-2.082, 7.173, -14.36], [0.027, 1.099, -14.272], [-4.208, 3.051, -14.293], [-0.052, 8.841, -14.184], [0.032, 3.622, -14.174], [-2.172, 9.886, -14.158], [-4.142, 10.876, -14.14], [-4.187, 5.735, -14.144], [-6.156, 6.727, -14.144], [2.038, 7.846, -14.062], [-2.061, 4.614, -14.058], [-6.245, 4.148, -12.921], [-2.089, 2.08, -12.905], [-0.014, 6.235, -12.917], [-4.168, 8.31, -12.852], [3.811, 8.28, -12.103], [-3.839, 4.155, -12.113], [-1.715, 8.39, -12.019], [1.691, 4.085, -12.013], [0.756, 8.389, -11.811], [-0.779, 4.084, -11.801], [-6.285, 6.097, -10.465], [-2.033, 10.523, -10.457], [2.019, 5.872, -10.098], [-2.015, 6.585, -10.109], [-2.078, 2.074, -10.043], [-4.091, 10.412, -8.691], [-4.22, 6.208, -8.702], [0.087, 2.033, -8.58], [-0.087, 10.432, -8.578], [-0.001, 6.234, -8.449], [-4.154, 4.19, -7.255], [-4.155, 8.308, -7.328], [-0.002, -0.033, -7.251], [0.001, 4.117, -7.206], [-0.003, 8.35, -7.204], [-6.232, 4.156, -5.897], [-6.207, 8.308, -5.908], [2.085, 8.316, -5.889], [-2.087, 4.151, -5.89], [-2.105, 8.314, -5.906], [-2.078, 10.389, -4.298], [-6.233, 6.233, -4.298], [2.078, 6.233, -4.298], [-2.078, 2.078, -4.298], [-2.078, 6.233, -4.298], [-4.156, 2.078, -2.695], [-4.156, 6.233, -2.695], [-4.156, 10.389, -2.695], [0.0, 2.078, -2.695], [0.0, 6.233, -2.695], [-4.156, 4.156, -1.348], [-4.156, 8.311, -1.348], [0.0, 0.0, -1.348], [0.0, 4.156, -1.348], [0.0, 8.311, -1.348], [-6.233, 4.156, 0.0], [-6.233, 8.311, 0.0], [2.078, 8.311, 0.0], [-2.078, 4.156, 0.0], [-2.078, 8.311, 0.0], [-2.078, 10.389, 1.603], [-6.233, 6.233, 1.603], [2.078, 6.233, 1.603], [-2.078, 2.078, 1.603], [-2.078, 6.233, 1.603], [-4.156, 2.078, 3.206], [-4.156, 6.233, 3.206], [-4.156, 10.389, 3.206], [0.0, 2.078, 3.206], [0.0, 6.233, 3.206], [-4.156, 4.156, 4.554], [-4.156, 8.311, 4.554], [0.0, 0.0, 4.554], [0.0, 4.156, 4.554], [0.0, 8.311, 4.554], [-6.256, 4.254, 5.952], [-6.273, 8.278, 5.889], [2.08, 8.287, 5.943], [-2.053, 4.091, 5.942], [-2.047, 8.338, 5.834], [2.496, 6.148, 7.47], [-2.281, 10.438, 7.431], [-6.886, 6.319, 7.592], [-2.058, 6.262, 7.441], [-1.585, 2.009, 7.619], [-4.03, 2.751, 8.956], [-4.355, 6.866, 8.892], [-3.897, 9.311, 9.189], [0.104, 6.756, 9.238], [-1.272, 9.143, 10.029], [-3.196, 4.931, 10.122], [3.1, 7.004, 10.15], [0.977, 3.319, 10.216], [-3.21, 2.376, 11.326], [1.1, 8.118, 11.251], [-5.326, 8.639, 11.423], [-5.29, 6.031, 11.298], [-3.215, 7.595, 11.324], [-5.13, 3.335, 11.492], [0.954, 5.516, 11.438], [-1.079, 1.434, 11.477], [-1.161, 6.605, 11.405], [-1.196, 3.997, 11.42], [-3.15, 10.145, 11.617], [-7.33, 4.387, 11.566], [0.94, 2.839, 12.7], [-1.019, 9.06, 12.646], [-3.223, 4.989, 12.694], [3.022, 7.049, 12.769], [0.472, 7.08, 13.768], [1.491, 9.113, 13.781], [-4.758, 7.022, 13.784], [2.005, 4.947, 13.873], [-4.203, 2.872, 13.853], [-1.612, 2.897, 13.819], [-5.771, 4.994, 13.794], [-2.152, 7.035, 13.845], [-0.581, 4.956, 13.825], [-3.681, 9.124, 13.903], [-0.064, 0.797, 13.964], [-2.666, 11.188, 13.935], [-3.19, 4.954, 15.091], [0.976, 2.901, 15.111], [-1.115, 9.123, 15.085], [3.046, 7.006, 15.124], [-1.12, 6.53, 16.264], [-5.274, 8.602, 16.308], [-3.178, 2.361, 16.265], [-7.344, 4.453, 16.338], [-3.16, 7.553, 16.279], [0.992, 5.478, 16.299], [-5.225, 3.391, 16.28], [-1.084, 1.312, 16.301], [-1.103, 3.933, 16.271], [-5.258, 6.001, 16.262], [0.972, 8.079, 16.257], [-3.183, 10.156, 16.326], [-3.183, 4.959, 17.476], [0.965, 2.882, 17.537], [-1.1, 9.116, 17.516], [3.048, 7.046, 17.533], [0.453, 7.044, 18.676], [-3.681, 9.138, 18.763], [-1.622, 2.862, 18.669], [-5.76, 4.975, 18.698], [-0.591, 4.944, 18.694], [-4.738, 7.05, 18.672], [1.476, 9.086, 18.731], [-2.653, 11.187, 18.711], [-2.146, 7.034, 18.72], [2.017, 4.96, 18.783], [-4.212, 2.88, 18.724], [-0.064, 0.798, 18.797]]}}], "notes_on_the_results": {"notes": ["in cell 1 the two interfaces together are rich in the semiconductor's anions, as the search could choose among a face's endings and add atoms; a real contact with fewer to draw on could have another barrier", "in 1 of its 2 cells the two crystals have mixed, so the interface isn't abrupt: the barrier there is that of the mixed layer found, and not of the contact's own crystal and face, and the interface energy includes the heat of that reaction, as far as this thin cell and short search let it go", "the search could add or remove atoms at the chemical potentials given, as if from a reservoir, and the interface energy includes what that gained; had the two crystals been their only source, with pure elements left over or the alloy's proportions shifted, the same cells would give 1.41 J/m², or less if those elements reacted in turn", "along (001) this ordered alloy is a stack of pure planes, and the search tried only three of each face's four endings, so which parent compound's layer meets the contact, and a surplus of up to a plane, may come from that limit or from only a slight preference"]}, "run_times": ["structure search with the learned potential PET-MAD, 2 runs (159 to 200 atoms): 1,003 to 1,139 s each on 16 vCPUs (AMD EPYC).", "r²SCAN relaxation in our DFT code (200 atoms): 433 s on 60 vCPUs (Intel Xeon).", "r²SCAN single point in our DFT code (200 atoms): 416 s on 60 vCPUs (AMD EPYC).", "r²SCAN relaxation in our DFT code (159 atoms): 507 s on 16 vCPUs (AMD EPYC).", "r²SCAN single point in our DFT code (159 atoms): 241 s on 60 vCPUs (AMD EPYC)."]}